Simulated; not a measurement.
{"formula": "C", "space_group": "P6_3/mmc", "property": "relaxed structure and ground state", "method": {"name": "PBE+D3", "program": "dft", "in_general": "The crystal is relaxed with density functional theory in a plane-wave PAW code, using PBE+D3, with spin. That is PBE, a GGA functional, with the D3(BJ) correction for dispersion forces. DFT starts from a learned potential's guess (PET-MAD or PET-OMat) where that lies near the starting structure, and from the starting structure too where the guess goes far. A few collinear magnetic orders are tried wherever a moment survives, and the relaxation keeps the starting symmetry unless such an order lowers it. All this is at 0 K, for perfectly ordered crystals, without zero-point energy, spin–orbit coupling or a Hubbard U."}, "values": {"volume_Å3_per_atom": 8.87, "density_g_per_cm3": 2.25, "formation_energy_eV_per_atom": 0.0, "band_gap_eV": 0.0, "magnetic_order": "none"}, "structure": {"cell": {"a": 2.465, "c": 6.742}, "sites": [["C", "2b", 0, 0, 0.25], ["C", "2c", "1/3", "2/3", 0.25]], "relaxed_in": "PBE+D3", "starting_structure": "a measured one from the Crystallography Open Database", "before_relaxation": {"space_group": "P6_3/mmc", "cell": {"a": 2.464, "c": 6.711}, "sites": [["C", "2b", 0, 0, 0.25], ["C", "2c", "1/3", "2/3", 0.25]]}}, "measured": ["Measured at an unlisted temperature: a = 2.464 Å and c = 6.711 Å (Trucano and Chen, Nature, 1975; COD 9011577). The relaxed volume is 0.5% larger."], "notes_on_the_results": {"notes": ["Relaxed C: space group P6_3/mmc, 4 atoms in the primitive cell, 8.87 Å³ per atom, 2.25 g/cm³", "Neighbours: C1 has 3 C at 1.42 Å. C2 has 3 C at 1.42 Å.", "The strongest bonds, judged by their lengths, form layers, and the shortest contact between those is C–C at 3.37 Å.", "DFT ends in this structure both from the starting structure and from a learned potential's guess.", "Formation energy: 0.000 eV per atom, from graphite (space group P6_3/mmc).", "Magnetism: no moments survive from a start with parallel spins.", "Band gap (PBE+D3): none, as the valence and conduction bands overlap, by at least 0.03 eV. The density of states at the Fermi level, averaged over about 0.1 eV, is under 0.02 per eV per atom."]}, "run_times": {"this_calculation": ["PBE+D3 single point, 2 runs (4 atoms, spin-polarised): 1 s (243 k-points) and 2 s (324 k-points) on 4 vCPUs (AMD EPYC).", "PBE+D3 relaxation, 5 runs (4 atoms): from 1 s (484 k-points, 3 steps) to 8 s (7,290 k-points, 4 steps) on 4 vCPUs (AMD EPYC), summing to 16 s.", "PBE+D3 single point with band energies, 4 runs (4 atoms, 1,536 k-points): from 1 s (bands at 8 k-points) to 5 s (bands at 1,314 k-points) on 4 vCPUs (AMD EPYC), summing to 9 s.", "s-dftd3, D3 dispersion energies at several volumes (4 atoms): 1 s on 4 vCPUs (Intel Xeon).", "Together these used 1.9 vCPU-minutes."]}}